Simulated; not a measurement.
{"formula": "Ca2AuAs", "space_group": "Fm-3m", "property": "relaxed structure and formation energy", "method": {"name": "r²SCAN", "program": "our DFT code", "known_error": "On compounds other than oxides and halides in our tests, it missed measured formation enthalpies by 0.06 eV per atom and volumes by 1.6% on average. Its competing phases and elements may have used any of our builds. Put on one zero, their energies agreed within 0.13 meV per atom in nine of ten, but about one magnetic run in fifty ended in another state."}, "notes": ["A learned potential took the relaxation's first steps, and DFT finished it. No distortion of lower symmetry was looked for, except any that an order of spins or orbitals brings, so the crystal may be unstable against one.", "The values with spin–orbit coupling rest on a further run, with no atom moved. All the others leave it out. In our tests on six compounds, our DFT code and VASP differed by 0.01 eV per atom on average in the coupling's effect on the formation energy.", "The hull is built from a list of measured and predicted phases of these elements, in the same method. Most of those were relaxed by a learned potential and then loosely by DFT, which in a few left the potential's cell as it was.", "In our tests the cohesive energies of 22 transition metals missed by 0.4 eV per atom on average, and a compound carries its elements' errors in proportion.", "The formation energy is relative to fcc Ca, fcc Au and black As (not its usual form).", "Our list of phases has no other structure of this formula, so none was compared.", "The relaxed crystal is itself among the listed phases, one from the Materials Project.", "Its two gaps alone don't show whether spin–orbit coupling has inverted the bands.", "With spin–orbit coupling a gap in r²SCAN is usually too narrow, unless the bands are inverted, so it needn't be nearer the real one than the gap without."], "caution": "Some of these results are doubtful; see the notes after them.", "structure": {"cell": {"a": 7.224}, "sites": [["Ca", "8c", 0.25, 0.25, 0.25], ["Au", "4a", 0, 0, 0], ["As", "4b", 0.5, 0.5, 0.5]], "relaxed_in": "r²SCAN", "before_relaxation": {"source": "a calculated one from the Open Quantum Materials Database", "space_group": "Fm-3m", "cell": {"a": 7.245}, "sites": [["Ca", "8c", 0.25, 0.25, 0.25], ["Au", "4a", 0, 0, 0], ["As", "4b", 0.5, 0.5, 0.5]]}}, "values": {"formation_energy_eV_per_atom": -1.094, "energy_above_hull_meV_per_atom": 57, "cohesive_energy_eV_per_atom": 3.71, "band_gap_eV": 0.47, "gap_is_direct": false, "least_direct_gap_eV": 0.54, "density_g_per_cm3": 6.2, "volume_Å3_per_atom": 23.56, "magnetic_order": "none", "formation_energy_with_spin_orbit_eV_per_atom": -1.079, "band_gap_with_spin_orbit_eV": 0.21, "least_direct_gap_with_spin_orbit_eV": 0.21, "dimensions_of_bonding": 3, "is_polar": false, "nearest_neighbours_Å": {"Ca–As": 3.13, "Ca–Au": 3.13}, "neighbours": {"Ca": "4 As at 3.13 Å and 4 Au at 3.13 Å [CaAs₄ tetrahedron]", "Au": "8 Ca at 3.13 Å [cube]", "As": "8 Ca at 3.13 Å [AsCa₈ cube]"}, "shortest_distances_of_other_pairs_Å": {"Ca–Ca": 3.61}, "lowest_mixture_of_other_formulas": [{"formula": "Ca8AuAs5", "space_group": "I-4", "share_of_atoms": 0.7, "formation_energy_eV_per_atom": -1.317, "structure_is_by_analogy": true}, {"formula": "CaAu2", "space_group": "Imma", "share_of_atoms": 0.3, "formation_energy_eV_per_atom": -0.763, "structure_is_from": "the Materials Project"}], "energy_above_that_mixture_meV_per_atom": 57}, "notes_on_the_results": {"notes": ["With a gap as narrow as this crystal's, r²SCAN can put the wrong valley lowest, as it does in Ge.", "Through its 4 As, Ca shares edges with 6 Ca, and corners with 16 Ca (Ca–As–Ca 109 to 180°). That count leaves out Au.", "No moments survive from a start with parallel spins.", "The band gap is indirect, from L to a point near k = (0.41, 0.02, 0.01). The least direct gap lies at L. Here k is in the reciprocal axes of the conventional cell.", "In r²SCAN, a gap as narrow as this crystal's is often half the real one, or less."]}, "run_times": {"relaxation_and_ground_state": ["The learned potential PET-MAD, first guess at the structure, which DFT may not use (4 atoms): 14 s on 4 vCPUs (AMD EPYC).", "Our DFT code, r²SCAN single point, 4 runs (4 atoms): from 4 s (4×4×4 k-mesh) to 7 s (8×8×8 k-mesh) on 4 vCPUs (AMD EPYC), summing to 24 s.", "Our DFT code, r²SCAN relaxation (4 atoms, 6×6×6 k-mesh, 4 steps): 8 s on 4 vCPUs (AMD EPYC).", "Our DFT code, r²SCAN single point with band energies, 5 runs (4 atoms, 5×5×5 k-mesh): from 5 s (bands at 11 k-points) to 8 s (bands at 15 k-points) on 4 vCPUs (AMD EPYC), summing to 35 s.", "Our DFT code, r²SCAN+SOC single point with band energies, 2 runs (4 atoms, 4×4×4 k-mesh): 9 s (bands at 9 k-points) and 10 s (with a search for the band edges over many further k-points) on 4 vCPUs (AMD EPYC).", "Together these used 6.7 vCPU-minutes."]}}